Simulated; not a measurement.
{"formula": "CaTiSiO5", "space_group": "C2/c", "property": "electronic permittivity and Born charges", "method": {"name": "HSE06 perturbation theory, with the ions held, on the structure from r²SCAN", "program": "dft", "known_error": "In our tests of HSE06 on 19 crystals without moments, the electronic permittivity was typically 2% from the measured one, and at worst 35% too low."}, "notes": ["Those differ slightly, which adds to the error of any difference between the runs, and can by itself fail a check.", "The indices and the reflectance, at normal incidence, hold well below the gap and above the vibrations, and the polarisability is by Clausius and Mossotti's relation. A single permittivity is a mean over directions, and the single index and the reflectance follow from the mean electronic permittivity. The principal indices are listed lowest first, and the birefringence is their spread.", "Tensors have x along a and y in the plane of a and b, and a Born tensor is that of the atom at its site's listed position, with a row for each direction of the field. An element's sites are numbered in the structure's order.", "The structure's stability wasn't tested in HSE06.", "The remaining notes are on the crystal's structure and ground state.", "A measured crystal that otherwise matches it is reported with a distortion to a lower symmetry, which the calculated one lacks.", "In a wide-gap oxide of Ti, V, Nb, Ta, Mo or W, the gap in r²SCAN is typically 0 to 15% below the measured edge of absorption, by our tests."], "caution": "Some of these results are doubtful; see the notes after them.", "structure": {"cell": {"a": 6.574, "b": 8.697, "c": 7.038, "beta": 113.81}, "sites": [["Ca", "4e", 0, 0.3296, 0.25], ["Ti", "4a", 0, 0, 0], ["Si", "4e", 0, 0.681, 0.25], ["O", "4e", 0, 0.0702, 0.25], ["O", "8f", 0.1013, 0.2125, 0.6169], ["O", "8f", 0.1853, 0.4352, 0.9102]], "relaxed_in": "r²SCAN", "starting_structure": "a calculated one from the Materials Project"}, "values": {"electronic_permittivity": 3.81, "refractive_index": 1.95, "principal_refractive_indices": [1.885, 1.897, 2.068], "birefringence": 0.183, "reflectance_below_the_gap": 0.104, "electronic_polarisability_Å3_per_formula_unit": 10.6, "electronic_permittivity_tensor": [[3.64, 0, -0.23], [0, 3.6, 0], [-0.23, 0, 4.2]], "born_charges_e": [{"site": "Ca", "mean": 2.46, "tensor": [[2.47, 0, 0.13], [0, 2.7, 0], [0.18, 0, 2.2]]}, {"site": "Ti", "mean": 5.98, "tensor": [[5.49, -0.12, -1.32], [0.4, 4.74, 0.13], [-0.79, 1.23, 7.72]]}, {"site": "Si", "mean": 3.61, "tensor": [[3.39, 0, 0.77], [0, 3.99, 0], [-0.23, 0, 3.46]]}, {"site": "O1", "mean": -3.12, "tensor": [[-1.97, 0, 1.95], [0, -1.88, 0], [1.91, 0, -5.53]]}, {"site": "O2", "mean": -2.17, "tensor": [[-1.82, 0.23, 0.14], [0.17, -2.71, -0.72], [0.19, -0.7, -1.99]]}, {"site": "O3", "mean": -2.29, "tensor": [[-2.86, -0.65, -0.9], [-0.71, -2.07, -0.38], [-0.72, -0.42, -1.94]]}]}, "measured": ["Measured: refractive index 1.9 (sphene (titanite), at 589 nm, least principal value).", "Measured: refractive index 2.034 (sphene (titanite), at 589 nm, greatest principal value).", "Measured on CaTiSiO5 (sphene (titanite), P21/c): size of the birefringence 0.12 (single crystal, at 589 nm).", "Measured on CaTiSiO5 (titanite (sphene), P21/c): size of the birefringence 0.13 (single crystal).", "Measured on CaTiSiO5 (sphene): size of the birefringence 0.134 (at 589 nm)."], "ground_state": {"method": "r²SCAN", "program": "dft", "energy_above_hull_meV_per_atom": 0, "magnetic_order": "none"}, "notes_on_the_results": {"notes": ["The field's k-mesh was a little too coarse. So HSE06's response is corrected by two thirds of the change that r²SCAN shows from that mesh to a converged one, since HSE06's electronic permittivity changed by about that share in our tests. Uncorrected, the mean electronic permittivity is 3.78."]}, "run_times": {"this_property": ["HSE06 single point (16 atoms, 16 k-points): 12 s on 16 vCPUs (AMD EPYC).", "HSE06 DFPT permittivity and Born charges with their ground state (16 atoms, 16 k-points): 5.4 min on 16 vCPUs (AMD EPYC).", "r²SCAN DFPT permittivity and Born charges with their ground state (16 atoms, 16 k-points): 55 s on 4 vCPUs (AMD EPYC).", "r²SCAN DFPT permittivity and Born charges with their ground state (16 atoms, 48 k-points, 48-point k-mesh for the density and further k-points of its own for the field's response): 12 s on 16 vCPUs (AMD EPYC).", "Together these used 96 vCPU-minutes."]}}